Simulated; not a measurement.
{"formula": "Zr3NbAl2C2", "space_group": "P3m1", "property": "electric field gradients and quadrupole couplings", "method": {"name": "r²SCAN", "program": "dft", "known_error": "In our tests on 74 crystals, 83 quadrupole couplings of various elements lay typically 10% from the measured ones, and within 25% four times in five, though small ones can be far off."}, "notes": ["The gradients are for atoms at rest. Vzz is the tensor's principal value of largest size. A coupling is the size of eQVzz/h, for the isotope's tabulated quadrupole moment Q (Stone, IAEA, INDC(NDS)-0833, 2021). A site's number counts its element's sites in the structure's order."], "caution": "Some of these results are doubtful; see the notes after them.", "values": {"sites": {"Zr1": {"Vzz_1e21_V_per_m2": 3.7, "asymmetry": 0.0, "isotope": "91Zr", "quadrupole_coupling_size_MHz": 15.8, "highest_NQR_line_MHz": 4.73}, "Zr2": {"Vzz_1e21_V_per_m2": 4.34, "asymmetry": 0.0, "isotope": "91Zr", "quadrupole_coupling_size_MHz": 18.5, "highest_NQR_line_MHz": 5.54}, "Zr3": {"Vzz_1e21_V_per_m2": 5.22, "asymmetry": 0.0, "isotope": "91Zr", "quadrupole_coupling_size_MHz": 22.2, "highest_NQR_line_MHz": 6.66}, "Nb": {"Vzz_1e21_V_per_m2": -0.55, "asymmetry": 0.0, "isotope": "93Nb", "quadrupole_coupling_size_MHz": 4.24, "highest_NQR_line_MHz": 0.706}, "Al1": {"Vzz_1e21_V_per_m2": -4.93, "asymmetry": 0.0, "Vzz_axis": "along c", "isotope": "27Al", "quadrupole_coupling_size_MHz": 17.5, "highest_NQR_line_MHz": 5.25}, "Al2": {"Vzz_1e21_V_per_m2": -5.12, "asymmetry": 0.0, "Vzz_axis": "along c", "isotope": "27Al", "quadrupole_coupling_size_MHz": 18.2, "highest_NQR_line_MHz": 5.45}, "C1": {"Vzz_1e21_V_per_m2": 0.36, "asymmetry": 0.0}, "C2": {"Vzz_1e21_V_per_m2": 0.03}}}, "structure": {"cell": {"a": 3.257, "c": 14.434}, "sites": [["Zr", "1a", 0, 0, 0], ["Zr", "1a", 0, 0, 0.3315], ["Zr", "1b", "1/3", "2/3", 0.5099], ["Nb", "1b", "1/3", "2/3", 0.8275], ["Al", "1a", 0, 0, 0.6742], ["Al", "1b", "1/3", "2/3", 0.1656], ["C", "1c", "2/3", "1/3", 0.42], ["C", "1c", "2/3", "1/3", 0.9093]], "relaxed_in": "r²SCAN", "starting_structure": "a calculated one, made by putting other elements into a structure from the Materials Project or the Crystallography Open Database and relaxing it with the learned potential PET-OMat"}, "ground_state": {"method": "r²SCAN", "program": "dft", "energy_above_hull_meV_per_atom": 66, "magnetic_order": "none"}, "notes_on_the_results": {"notes": ["By Löwdin's projections, Al1's p orbital along the axis of Vzz holds 1.01 electrons, and the two across it 0.64 each on average; Al2's p orbital along the axis of Vzz holds 1.04 electrons, and the two across it 0.65 each on average. These counts move charge from anions to cations, so they compare only between sites with like neighbours, and to about 0.03 electron. In our tests such counts followed large changes of a gradient, but not always those of about 10%.", "At Zr1, Zr2, Zr3, Nb, C1 and C2, a coarser mesh of k-points may change the gradient by up to a quarter, or by 0.04 × 10²¹ V/m² where it is small.", "At C2 the asymmetry comes out as 0.00. Only Vzz is given as a value, and it shows only that the gradient is near zero, since in a metal so small a one may be mostly the k-mesh's noise."]}, "run_times": {"this_property": ["r²SCAN single point with electric field gradients, 2 runs (8 atoms): 10 s (1,815 k-points) and 21 s (3,528 k-points) on 16 vCPUs (AMD EPYC).", "r²SCAN single point (8 atoms, 900 k-points): 27 s on 4 vCPUs (AMD EPYC).", "Together these used 10 vCPU-minutes."]}}